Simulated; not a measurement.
{"material": "amorphous Al₆₁Si₃₉ oxide", "family": "silicate glasses and oxynitrides", "design": {"base": "Si", "second": "Al", "second_percent": 61, "third": null, "third_percent": 0, "fourth": null, "fourth_percent": 0, "nitrogen": 0}, "nominal_atomic_percent": {"Al": 22.63, "O": 62.89, "Si": 14.47}, "method": "One cell of this glass, which learned potentials quenched from the melt and DFT then relaxed. One cell's values scatter about the glass's. Springs kept the hot anions from pairing. So fast a quench leaves more disorder than a real glass has, and the composition may really crystallise or unmix. VASP then calculated the cells in r²SCAN+rVV10 at one k-point, without spin. A cell counts as relaxed if no force is over 0.15 eV/Å. A learned potential proposes how the ions follow a strain or a field, and directions in which it slides are pinned. That can leave one cell's modulus a fifth too high. The moduli are Voigt's averages, an upper bound. Neighbours are counted within 1.32 times the cation's usual distance to its three nearest anions, and their means are over the cations. The mean bond length averages each kind of bond's median. The formation energy is from the elements' crystals and molecules, whose runs had their own cutoff and k-meshes, with no correction. The electrons' responses are plain r²SCAN's. The spectrum is of independent electrons on a finer mesh, with the empty bands raised by HSE06's shift. Tauc's line is fitted where α is 30,000 to 200,000 per cm, and no gap is given where it ends well below the cells' lowest transitions. The index is at 633 nm, from ε∞ in a finite field, with that spectrum's dispersion.", "check_against_measurements": {"summary": "Against measurements on dense films and bulk glasses of oxides and oxynitrides, this method's mean error, and its root-mean-square error in a change, were: density 1% low and 5% (45 cases); Young's modulus 18% low and 21% (29 cases); index 1% high and 3% (34 cases); dielectric constant κ 3% low and 37% (76 cases); Tauc gap 13% low and 23% (31 cases, and 1 with no value). Over amorphous materials of all sorts, they were 1% high and 2% for 50 bond lengths, and 1% high and 13% for 53 coordination numbers. No formation energy or thermal conductivity was compared.", "properties": {"density": {"bar": "met", "least_change_taken_as_resolved": "12%"}, "Young's modulus": {"bar": "missed, with an error in a change of 21% (23% among films), against a bar of 11% and 64% for predicting no change", "least_change_taken_as_resolved": "26%"}, "refractive index": {"bar": "missed, with an error in a change of 4.1% among films, against a bar of 3.5% and 19% for predicting no change", "least_change_taken_as_resolved": "7%"}, "dielectric constant κ": {"bar": "missed, with an error in a change of 37% (45% among films), against a bar of 15% and 90% for predicting no change", "least_change_taken_as_resolved": "57%"}, "Tauc gap": {"bar": "missed, with an error in a change of 23%, against a bar of 9% and 39% for predicting no change", "least_change_taken_as_resolved": "26%"}, "mean bond length": {"bar": "missed, with an error in a change of 2.7% among films, against a bar of 2% and 22% for predicting no change", "least_change_taken_as_resolved": "4%"}, "mean coordination number": {"bar": "missed, with an error in a change of 13% (15% among films), against a bar of 10% and 69% for predicting no change", "least_change_taken_as_resolved": "17%"}}}, "atoms_in_the_cell": {"Al": 22, "O": 61, "Si": 14}, "density_g_per_cm3": 2.815, "youngs_modulus_gpa": 122.318, "mean_coordination": 4.389, "mean_bond_length_angstrom": 1.743, "formation_energy_ev_per_atom": -3.078, "static_dielectric_constant": 6.991, "refractive_index": 1.599, "tauc_gap_ev": 6.193, "bulk_modulus_gpa": 76.302, "shear_modulus_gpa": 49.609, "electronic_dielectric_constant": 2.524, "hse06_gap_between_levels_at_gamma_ev": 5.957, "failures": [], "structure_from_the_learned_potential": {"cubic_cell_side_angstrom": 10.526, "positions_angstrom": {"Al": [[6.709, 2.14, 5.268], [9.601, 2.18, 1.494], [2.856, 5.509, 2.37], [10.12, 7.415, 10.407], [7.898, 3.971, 7.108], [7.272, 0.259, 2.656], [1.661, 3.539, 0.784], [4.303, 5.308, 10.132], [1.356, 9.856, 3.712], [2.933, 9.173, 5.994], [10.197, 2.162, 9.024], [9.449, 0.173, 4.678], [4.958, 10.137, 0.873], [4.338, 0.806, 3.743], [8.324, 4.019, 3.696], [4.096, 7.493, 8.199], [1.286, 8.546, 8.705], [5.829, 9.547, 5.611], [8.695, 0.022, 10.356], [1.54, 0.293, 0.415], [9.763, 8.995, 2.051], [2.145, 4.492, 5.63]], "O": [[5.532, 0.454, 2.413], [2.883, 7.22, 2.046], [7.043, 3.948, 2.536], [9.319, 5.908, 10.089], [5.447, 0.713, 5.164], [10.324, 7.629, 8.521], [7.18, 9.798, 9.868], [7.403, 1.909, 6.923], [5.5, 3.326, 4.739], [0.966, 2.45, 2.102], [5.009, 1.056, 10.397], [4.307, 3.488, 9.215], [6.907, 9.951, 7.192], [9.582, 9.092, 0.228], [9.454, 2.684, 3.256], [9.865, 7.516, 6.033], [3.65, 2.353, 3.258], [8.957, 3.481, 8.655], [4.352, 5.72, 8.264], [3.072, 4.627, 0.734], [7.972, 3.559, 5.328], [4.551, 8.605, 6.29], [5.378, 8.433, 8.782], [8.896, 0.803, 8.738], [7.893, 7.838, 8.039], [6.152, 4.09, 7.369], [3.459, 1.266, 8.295], [0.961, 3.46, 4.858], [9.189, 5.425, 3.348], [0.514, 3.744, 9.942], [2.091, 0.055, 6.514], [4.728, 4.873, 2.611], [10.126, 7.255, 1.72], [1.445, 10.28, 9.104], [5.471, 8.575, 1.483], [2.571, 8.168, 7.651], [9.331, 0.028, 6.368], [1.059, 5.021, 1.958], [7.874, 9.09, 2.306], [0.943, 9.961, 1.905], [0.881, 1.992, 7.835], [2.519, 1.921, 0.126], [6.257, 8.709, 4.147], [3.434, 3.853, 6.641], [10.022, 9.315, 3.774], [8.909, 3.559, 0.731], [8.35, 0.886, 1.4], [7.846, 0.861, 4.213], [3.204, 9.597, 0.595], [3.058, 4.772, 4.105], [0.851, 6.562, 3.876], [8.716, 5.537, 7.224], [3.72, 7.076, 10.08], [5.874, 5.262, 0.355], [10.406, 1.223, 0.086], [1.515, 5.986, 6.252], [1.599, 8.497, 5.076], [1.399, 7.879, 10.372], [6.753, 6.573, 2.54], [0.521, 0.944, 4.249], [3.098, 10.143, 4.052]], "Si": [[1.963, 0.833, 7.86], [9.473, 4.349, 9.997], [6.219, 5.163, 1.912], [9.17, 7.032, 7.433], [4.332, 3.724, 3.765], [0.516, 2.488, 3.71], [8.167, 0.565, 7.297], [6.836, 8.923, 8.578], [6.517, 8.158, 2.64], [2.878, 7.95, 0.634], [4.61, 4.204, 7.662], [3.9, 1.935, 9.691], [10.483, 5.988, 2.692], [0.771, 7.114, 5.379]]}}, "structure_relaxed_by_dft": {"cubic_cell_side_angstrom": 10.501, "positions_angstrom": {"Al": [[6.683, 2.119, 5.269], [9.59, 2.178, 1.486], [2.859, 5.502, 2.362], [10.097, 7.404, 10.38], [7.88, 3.948, 7.093], [7.258, 0.263, 2.65], [1.667, 3.545, 0.778], [4.293, 5.322, 10.087], [1.351, 9.816, 3.703], [2.935, 9.142, 5.949], [10.197, 2.163, 8.989], [9.432, 0.174, 4.666], [4.955, 10.121, 0.862], [4.325, 0.782, 3.749], [8.297, 3.985, 3.683], [4.106, 7.512, 8.099], [1.278, 8.536, 8.673], [5.827, 9.492, 5.617], [8.701, 0.042, 10.332], [1.547, 0.295, 0.409], [9.735, 8.971, 2.046], [2.119, 4.49, 5.632]], "O": [[5.518, 0.451, 2.418], [2.869, 7.217, 2.048], [7.013, 3.899, 2.526], [9.298, 5.901, 10.051], [5.428, 0.68, 5.173], [10.281, 7.633, 8.493], [7.171, 9.804, 9.859], [7.38, 1.896, 6.919], [5.472, 3.294, 4.738], [0.968, 2.452, 2.091], [5.023, 1.084, 10.389], [4.294, 3.511, 9.192], [6.903, 9.908, 7.175], [9.56, 9.075, 0.228], [9.434, 2.659, 3.251], [9.791, 7.513, 6.011], [3.616, 2.324, 3.266], [8.939, 3.465, 8.621], [4.367, 5.739, 8.216], [3.069, 4.635, 0.72], [7.949, 3.541, 5.316], [4.549, 8.52, 6.294], [5.327, 8.476, 8.792], [8.899, 0.802, 8.715], [7.83, 7.791, 8.054], [6.139, 4.071, 7.344], [3.484, 1.274, 8.278], [0.945, 3.458, 4.854], [9.154, 5.39, 3.32], [0.516, 3.732, 9.909], [2.143, 0.074, 6.477], [4.708, 4.846, 2.608], [10.102, 7.236, 1.713], [1.456, 10.267, 9.071], [5.46, 8.554, 1.476], [2.548, 8.156, 7.608], [9.323, 0.024, 6.354], [1.062, 5.004, 1.953], [7.854, 9.064, 2.311], [0.946, 9.943, 1.899], [0.907, 2.002, 7.799], [2.518, 1.93, 0.124], [6.237, 8.654, 4.153], [3.41, 3.85, 6.63], [9.993, 9.292, 3.763], [8.892, 3.556, 0.729], [8.343, 0.884, 1.407], [7.818, 0.855, 4.217], [3.199, 9.594, 0.591], [3.036, 4.761, 4.103], [0.83, 6.544, 3.877], [8.688, 5.516, 7.205], [3.714, 7.067, 10.045], [5.863, 5.243, 0.344], [10.387, 1.221, 0.079], [1.467, 5.972, 6.26], [1.565, 8.481, 5.077], [1.394, 7.872, 10.338], [6.735, 6.535, 2.538], [0.539, 0.934, 4.242], [3.105, 10.069, 4.057]], "Si": [[1.99, 0.84, 7.828], [9.449, 4.341, 9.962], [6.201, 5.126, 1.902], [9.12, 7.018, 7.424], [4.302, 3.702, 3.766], [0.525, 2.478, 3.701], [8.156, 0.556, 7.284], [6.805, 8.913, 8.586], [6.5, 8.123, 2.637], [2.876, 7.94, 0.625], [4.599, 4.21, 7.635], [3.909, 1.954, 9.675], [10.455, 5.967, 2.682], [0.732, 7.101, 5.378]]}}, "run_times": ["melt and quench on the learned potential PET-MAD-S 1.6, 6 runs (97 atoms): 4,345 to 4,601 s each on 4 vCPUs (Intel Xeon).", "r²SCAN+rVV10 relaxation in VASP, 6 runs (97 atoms): 208 to 385 s each on 16 vCPUs (AMD EPYC, Intel Xeon).", "r²SCAN response to a field in VASP, 4 runs (97 atoms): 440 to 895 s each on 16 vCPUs (AMD EPYC, Intel Xeon).", "r²SCAN response to a field in VASP (again, by damped steps, as the Born charges had missed their sum rule) (97 atoms): 860 s on 16 vCPUs (AMD EPYC).", "r²SCAN+rVV10 force constants in VASP, 4 runs (97 atoms): 402 to 778 s each on 16 vCPUs (AMD EPYC).", "r²SCAN+rVV10 elastic constants in VASP, 6 runs (97 atoms): 532 to 1,003 s each on 16 vCPUs (AMD EPYC, Intel Xeon).", "HSE06 levels in VASP, 4 runs (97 atoms): 113 to 184 s each on 16 vCPUs (AMD EPYC, Intel Xeon).", "r²SCAN optical spectrum in VASP, 4 runs (97 atoms): 339 to 638 s each on 16 vCPUs (AMD EPYC)."]}